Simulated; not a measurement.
{"formula": "Sr2MnO3Cl", "space_group": "P4/nmm", "property": "magnetocrystalline anisotropy and orbital moments", "method": {"name": "r²SCAN with spin–orbit coupling, by second variation with a local stand-in for r²SCAN's exchange–correlation kernel in the spins' response", "program": "dft", "known_error": "On 20 ferromagnetic metals in our tests, given their measured structures and orders, it had the measured easy direction for 15 and the anisotropy constant within a factor of two for 10, but another order can reverse its sign."}, "notes": ["These values belong to the calculated collinear order, which may well not be the real one, and another order would have others.", "The finest k-mesh has 1,600 points, with 126 empty bands and a smearing of 0.1 eV.", "An element's sites are numbered as they come in the structure.", "The remaining notes are on the crystal's structure and ground state.", "r²SCAN+U can choose the wrong magnetic order, or give one to a crystal that really has none."], "caution": "The crystal's structure or ground state is in some doubt; see the notes after the results.", "values": {"anisotropy_constant_MJ_per_m3": null}, "structure": {"origin_choice": 2, "cell": {"a": 3.874, "c": 14.71}, "sites": [["Sr", "2c", 0.25, 0.25, 0.0913], ["Sr", "2c", 0.25, 0.25, 0.3415], ["Mn", "2c", 0.25, 0.25, 0.79], ["O", "2c", 0.25, 0.25, 0.9256], ["O", "4f", 0.75, 0.25, 0.2297], ["Cl", "2c", 0.25, 0.25, 0.5767]], "relaxed_in": "r²SCAN+U (U = 1.7 eV on Mn)", "starting_structure": "a measured one from the Crystallography Open Database"}, "measured": ["The measured direction of the moments is along c (quoted by Knee et al., Physical Review B, 2003).", "A measured direction is that of the real order, which may not be the calculated one, and can change with temperature."], "ground_state": {"method": "r²SCAN+U", "program": "dft", "energy_above_hull_meV_per_atom": 3, "magnetic_order": "ferromagnetic", "kind_of_order_is_decided_in_this_method": false}, "notes_on_the_results": {"notes": ["None of the figures below is given as a value, since it is an oxide or a halide that comes out as a metal, which is often false and then spoils the anisotropy.", "Spin–orbit coupling is added to the collinear state by second variation. In r²SCAN the spin moments within atomic spheres are Mn 3.27, O1 0.11 μB. This calculation leaves out the U, so its moments and gap differ from the ground state's. The net spin moment gives μ₀M = 0.42 T.", "The easy axis comes out as c. Spins at right angles to it, along a, cost 0.336 meV per magnetic atom more, so K = 0.49 MJ/m³.", "Orbital moments within atomic spheres, in second variation, with the spins along c and then along a, and positive where parallel to the atom's spin: Mn −0.022 and −0.008; O2 0.002 and 0.001 μB.", "The remaining notes are on the crystal's structure and ground state.", "The magnetic order is undecided, since the lowest states are too close to rank with confidence.", "The Mn ions lie on a symmetry axis and, by a rough count from the net moment, may have their d level partly filled, and no run started from a Jahn–Teller distortion that alternates from ion to ion. So r²SCAN+U could have missed a gap that needs such a distortion, or an order of the orbitals or charges.", "The crystal comes out as a metal with its U, which suits insulators: a U favours moments, and an order of charges or orbitals that would open a gap can be missed."]}, "run_times": {"this_property": ["r²SCAN single point with force-theorem magnetic anisotropy, 2 runs (14 atoms, 200 k-points, spin-polarised): 35 s and 88 s (1,600-point k-mesh for the non-self-consistent bands) on 16 vCPUs (AMD EPYC).", "pymatgen, Ewald sums of magnetic dipoles: 1 s on 4 vCPUs (Intel Xeon).", "Together these used 33 vCPU-minutes."]}}